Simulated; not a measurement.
{"formula": "KCu4AsS4", "space_group": "P2_1", "property": "electric field gradients and quadrupole couplings", "method": {"name": "r²SCAN", "program": "dft", "known_error": "In our tests on 74 crystals, 83 quadrupole couplings of various elements lay typically 10% from the measured ones, and within 25% four times in five, though small ones can be far off."}, "notes": ["The gradients are for atoms at rest. Vzz is the tensor's principal value of largest size. A coupling is the size of eQVzz/h, for the isotope's tabulated quadrupole moment Q (Stone, IAEA, INDC(NDS)-0833, 2021). A site's number counts its element's sites in the structure's order.", "The remaining notes are on the crystal's structure and ground state.", "r²SCAN puts Cu's and Ag's filled d levels too high, so such a compound's gap is typically 0.6 to 1.1 eV too narrow, and can close."], "caution": "Some of these results are doubtful; see the notes after them.", "values": {"sites": {"K": {"Vzz_1e21_V_per_m2": -1.34, "asymmetry": 0.99, "isotope": "39K", "quadrupole_coupling_size_MHz": 1.96, "highest_NQR_line_MHz": 1.13}, "Cu1": {"Vzz_1e21_V_per_m2": 7.36, "asymmetry": 0.35, "Vzz_axis": "at 88° to its shortest bond (to S)", "isotope": "63Cu", "quadrupole_coupling_size_MHz": 39.2, "highest_NQR_line_MHz": 20.0}, "Cu2": {"Vzz_1e21_V_per_m2": 4.78, "asymmetry": 0.4, "Vzz_axis": "at 83° to its shortest bond (to S)", "isotope": "63Cu", "quadrupole_coupling_size_MHz": 25.4, "highest_NQR_line_MHz": 13.0}, "Cu3": {"Vzz_1e21_V_per_m2": 2.75, "asymmetry": 0.35, "Vzz_axis": "at 56° to its shortest bond (to S)", "isotope": "63Cu", "quadrupole_coupling_size_MHz": 14.6, "highest_NQR_line_MHz": 7.46}, "Cu4": {"Vzz_1e21_V_per_m2": -6.61, "asymmetry": 0.33, "Vzz_axis": "towards a neighbouring S", "isotope": "63Cu", "quadrupole_coupling_size_MHz": 35.2, "highest_NQR_line_MHz": 17.9}, "As": {"Vzz_1e21_V_per_m2": -17.2, "asymmetry": 0.21, "isotope": "75As", "quadrupole_coupling_size_MHz": 129, "highest_NQR_line_MHz": 65.0}, "S1": {"Vzz_1e21_V_per_m2": 11.7, "asymmetry": 0.32, "isotope": "33S", "quadrupole_coupling_size_MHz": 19.7, "highest_NQR_line_MHz": 9.99}, "S2": {"Vzz_1e21_V_per_m2": 14.7, "asymmetry": 0.44, "isotope": "33S", "quadrupole_coupling_size_MHz": 24.7, "highest_NQR_line_MHz": 12.7}, "S3": {"Vzz_1e21_V_per_m2": 15.1, "asymmetry": 0.5, "isotope": "33S", "quadrupole_coupling_size_MHz": 25.3, "highest_NQR_line_MHz": 13.2}, "S4": {"Vzz_1e21_V_per_m2": -2.21, "asymmetry": 0.56, "isotope": "33S", "quadrupole_coupling_size_MHz": 3.7, "highest_NQR_line_MHz": 1.94}}}, "structure": {"cell": {"a": 6.498, "b": 6.388, "c": 9.571, "beta": 102.97}, "sites": [["K", "2a", 0.1749, 0, 0.1363], ["Cu", "2a", 0.1347, 0.4907, 0.3889], ["Cu", "2a", 0.2065, 0.143, 0.5462], ["Cu", "2a", 0.4242, 0.1156, 0.8739], ["Cu", "2a", 0.48, 0.8543, 0.514], ["As", "2a", 0.3014, 0.6392, 0.7474], ["S", "2a", 0.0375, 0.4421, 0.6017], ["S", "2a", 0.1138, 0.9059, 0.8082], ["S", "2a", 0.3438, 0.4379, 0.9481], ["S", "2a", 0.4391, 0.622, 0.341]], "relaxed_in": "r²SCAN", "starting_structure": "a measured one from the Crystallography Open Database"}, "ground_state": {"method": "r²SCAN", "program": "dft", "energy_above_hull_meV_per_atom": 21, "magnetic_order": "none"}, "notes_on_the_results": {"notes": ["By Löwdin's projections, Cu1's d orbitals hold 9.80 electrons, and dxy + dx²−y² − (dxz + dyz)/2 − dz² is −0.04, with z along the axis of Vzz; Cu2's d orbitals hold 9.80 electrons, and dxy + dx²−y² − (dxz + dyz)/2 − dz² is −0.05, with z along the axis of Vzz; Cu4's d orbitals hold 9.78 electrons, and dxy + dx²−y² − (dxz + dyz)/2 − dz² is +0.15, with z along the axis of Vzz. These counts move charge from anions to cations, so they compare only between sites with like neighbours, and to about 0.03 electron. A positive imbalance makes Vzz more positive, but uneven p orbitals, which aren't counted, often outweigh it.", "Where the asymmetry is near 1, Vzz's sign and axis say little."]}, "run_times": {"this_property": ["r²SCAN single point with electric field gradients (20 atoms, 96 k-points): 29 s on 16 vCPUs (AMD EPYC).", "r²SCAN single point (20 atoms, 96 k-points): 35 s on 16 vCPUs (AMD EPYC).", "Together these used 17 vCPU-minutes."]}}